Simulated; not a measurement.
{"formula": "C30H38S12", "space_group": "P-1", "property": "orbital make-up of the electronic states", "method": {"name": "r²SCAN+rVV10, with Löwdin's projections of the states", "program": "our DFT code", "known_error": "In our tests on 61 crystals, our DFT code and VASP agreed within 0.05 eV on a centre and 1 point on a share nine times in ten, but another choice of orbitals often changes a share by 10 to 60% of itself, and typically moves a centre by 0.1 eV, or by 0.3 for an early metal's d and 0.7 for a metal's p."}, "notes": ["Our DFT code projects the states on free atoms' orbitals, made orthogonal by Löwdin's method, and our own script averages over energy, so counts and shares are approximate.", "A shell's centre is the mean energy of the middle 80% of its filled states, over all its element's atoms, and its marks are the means around their 10% and 90% points. Its count includes its share of the bonds, so a formally empty shell has one too.", "Energies are from the valence-band top, and states are counted down to −12 eV, or −17 for C 2p and S 3p. A shell may have gaps between its marks, so its centre is a mean and needn't be a level. Weight in a distant band can pull a mark far out, and the centre too.", "The shares of the highest filled and the lowest empty state are means over any states that are degenerate with them. Those within 0.3 eV can differ, since a flatter band nearby can outweigh that state.", "The rest of the states lies in shells that aren't named, such as most elements' outer s, or in no orbital, as between the atoms."], "caution": "The crystal's structure or ground state is in some doubt; see the notes after the results.", "values": {"filled_shells": {"C 2p": {"electrons_per_atom": 3.1, "centre_eV": null, "lower_mark_eV": null, "upper_mark_eV": -3.7}, "H 1s": {"electrons_per_atom": 0.7, "centre_eV": -6.41, "lower_mark_eV": -10.5, "upper_mark_eV": -4.3}, "S 3p": {"electrons_per_atom": 3.9, "centre_eV": -4.85, "lower_mark_eV": -9.3, "upper_mark_eV": -1.7}}, "shares_within_0.3_eV_of_the_valence_band_top_percent": {"S 3p": 59, "C 2p": 37, "the rest": 4}, "shares_within_0.3_eV_of_the_conduction_band_bottom_percent": {"S 3p": 42, "C 2p": 27, "H 1s": 2, "the rest": 29}, "shares_of_the_highest_filled_state_percent": {"S 3p": 60, "C 2p": 37, "the rest": 3}, "shares_of_the_lowest_empty_state_percent": {"S 3p": 42, "C 2p": 25, "H 1s": 3, "the rest": 30}}, "structure": {"cell": {"a": 5.315, "b": 8.787, "c": 18.527, "alpha": 77.66, "beta": 84.94, "gamma": 84.6}, "sites": [["C", "2i", 0.0404, 0.3925, 0.1068], ["C", "2i", 0.076, 0.083, 0.303], ["C", "2i", -0.0193, 0.1998, 0.7359], ["C", "2i", 0.098, 0.2683, 0.0604], ["C", "2i", 0.0696, 0.6515, 0.4669], ["C", "2i", 0.1411, 0.2296, 0.272], ["C", "2i", 0.1414, 0.3697, 0.4831], ["C", "2i", 0.1143, 0.1224, 0.805], ["C", "2i", 0.14, 0.7709, 0.9695], ["C", "2i", 0.2096, 0.5204, 0.4498], ["C", "2i", 0.2692, 0.4319, 0.141], ["C", "2i", 0.2541, 0.7324, 0.6387], ["C", "2i", 0.2803, 0.2333, 0.8284], ["C", "2i", 0.4384, 0.151, 0.8921], ["C", "2i", 0.4549, 0.6703, 0.6019], ["H", "2i", -0.0257, 0.0817, 0.8503], ["H", "2i", 0.1324, 0.6932, 0.2569], ["H", "2i", 0.0403, 0.4997, 0.9278], ["H", "2i", 0.1252, 0.7677, 0.4417], ["H", "2i", 0.0982, 0.8558, 1.0051], ["H", "2i", 0.1055, 0.6445, 0.849], ["H", "2i", 0.1876, 0.1631, 0.0943], ["H", "2i", 0.226, 0.5341, 0.166], ["H", "2i", 0.1164, 0.2326, 0.6883], ["H", "2i", 0.238, 0.3086, 0.0148], ["H", "2i", 0.1614, 0.3317, 0.844], ["H", "2i", 0.2357, 0.6664, 1.0022], ["H", "2i", 0.2317, 0.019, 0.7945], ["H", "2i", 0.2746, 0.8198, 0.9244], ["H", "2i", 0.3191, 0.1049, 0.9416], ["H", "2i", 0.4284, 0.4575, 0.0997], ["H", "2i", 0.4044, 0.2851, 0.7809], ["H", "2i", 0.4369, 0.7705, 0.093], ["H", "2i", 0.4442, 0.9473, 0.1236], ["S", "2i", 0.0352, 0.6163, 0.696], ["S", "2i", 0.2549, 0.9149, 0.2888], ["S", "2i", 0.1804, 0.9342, 0.6298], ["S", "2i", 0.3414, 0.2137, 0.4616], ["S", "2i", 0.4037, 0.2712, 0.2101], ["S", "2i", 0.4785, 0.5322, 0.3879]], "relaxed_in": "r²SCAN+rVV10", "starting_structure": "a measured one from the Crystallography Open Database"}, "ground_state": {"method": "r²SCAN+rVV10", "program": "our DFT code", "energy_above_hull_meV_per_atom": 130, "magnetic_order": "none"}, "notes_on_the_results": {"notes": ["Part of C 2p lies far down, among the s bands, which pull its lower mark down to −12.7 eV, and can pull its centre too, which comes out at −6.97 eV, so neither is given as a value.", "The remaining notes are on the crystal's structure and ground state.", "Its volume ends 7% smaller than in the measured structure from which it began. The calculation leaves out thermal and zero-point expansion.", "In our tests on crystals of molecules, so narrow a gap in r²SCAN+rVV10 was typically 25 to 40% narrower than HSE06's, which may itself be too narrow."]}, "run_times": {"this_property": ["Our DFT code, r²SCAN+rVV10 single point with density of states (80 atoms, 45 k-points, 231-point k-mesh for the density of states): 2.8 min on 16 vCPUs (AMD EPYC)."]}}